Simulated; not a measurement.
{"material": "Ta(110) on Sc₂O₃(110) (bixbyite structure)", "family": "metal films on oxides and halides", "design": {"metal": "Ta(110)", "substrate": "Sc2O3(110)"}, "interface": "Ta(110) on Sc₂O₃(110) (bixbyite structure)", "metal_structure": "bcc", "model": "A clean film on a clean face, at 0 K. It is strained to a common cell with at least six of its atoms to a layer, and never to a smaller one or a multiple of that, even where the two lattices match, so it usually meets the face at many different sites. The work of adhesion is the work to part them, or twice the metal's surface energy if that is less. The contact angle follows from it by the Young–Dupré equation.", "method": "r²SCAN+rVV10 with PAW at 450 eV, in the DFT code. The learned potential PET-MAD searched for the face's reconstruction and the film's placing, and DFT relaxed the lowest that it found, with the ceramic's lower half held and the film's outer layers rigid. There is no dipole correction. Each material's crystal and surface energy, and an insulator's band edges, were calculated once beforehand, and aren't among this design's timed runs.", "check_against_measurements": {"summary": "The work of adhesion was compared with published wetting, mostly read at second hand (Harding 1970, Ogino 1973, Li 1992, Gladkikh 2015, and others). Nearly all is of liquid drops, whose works were divided by 0.78, the median ratio of the liquids' measured tensions to the calculated surface energies. On 46 pairs, changes were 0.73 J/m² off, against 0.84 for predicting none, but changes of substrate alone were no better than predicting none, and Fe, Co and Ni on silica came out about 1 J/m² too low. So the least change is supported only for a change of metal. A single contact angle, fitted to all pairs, does better, at 0.60. Pairs that reacted in the laboratory were left out, though some are allowed here, such as Ti on MgO. The angle was not scored, and the height and the barrier are unchecked. Three pairs that were found later, on Y₂O₃ and BaTiO₃, were missed by 0.4 to 0.6 J/m², and leave those figures nearly as they are. Only 16 of the listed crystals were compared, so the rest are unchecked, as are films of Sb, Bi and compounds.", "properties": {"work of adhesion": {"bar": "missed, with an error in a change of 0.73 J/m² where at most 0.45 was allowed, and 73% of signs right where 80% were needed", "least_change_taken_as_resolved": "0.8 J/m²"}}, "failed": {"a work of adhesion's change between two substrates": "an error in a change of 0.68 J/m², against a bar of 0.45 and 0.60 for predicting no change"}}, "work_of_adhesion_J_per_m2": 1.83, "work_to_part_J_per_m2": 1.83, "work_to_part_before_sides_relax_J_per_m2": 3.14, "work_to_part_by_PET_MAD_J_per_m2": 1.61, "given_back_as_sides_relax_J_per_m2": {"film": 0.76, "ceramic": 0.55}, "contact_angle_degrees": 111, "metal_surface_energy_J_per_m2": 2.86, "ceramic_surface_energy_mean_of_both_faces_J_per_m2": 1.65, "first_layer_above_highest_ceramic_atom_angstrom": 1.94, "first_layer_to_nearest_ceramic_atom": {"Ta–Sc": {"least_angstrom": 2.81, "mean_angstrom": 3.06, "film_atoms": 9, "film_atoms_near_the_least": 7, "near_means_within_angstrom": 0.35}, "Ta–O": {"least_angstrom": 2.02, "mean_angstrom": 2.66, "film_atoms": 9, "film_atoms_near_the_least": 5, "near_means_within_angstrom": 0.35}}, "in_the_top_angstrom_of_a_cell_of_the_bare_face": "6 O and 4 Sc", "area_angstrom2": 68.1, "film_principal_strains": [-0.0074, -0.0074], "angle_as_laid_between_film_shortest_in_plane_bond_and_face_shortest_repeat_degrees": 0.0, "k_mesh": [3, 3, 1], "electron_barrier_with_HSE06_edges_eV": 1.53, "ceramic_HSE06_gap_on_its_mesh_eV": 5.7, "barrier_range_over_the_middle_atoms_eV": 0.37, "barrier_definition": "The bulk's HSE06 conduction edge, lined up on the electrostatic potential at the slab's middle atoms, less the slab's r²SCAN+rVV10 Fermi level. The range is the span of those atoms' line-ups. That span is between single sites of a thin, relaxed slab, and isn't the mean's error. In 173 test designs the innermost atoms alone moved the mean by at most about 0.25 eV.", "bulk_HSE06_and_r2SCAN_edges_seconds_on_16_CPUs": 738, "structure_relaxed_by_PET_MAD": {"cell_angstrom": [[-2.833, 8.012, 0.0], [-8.498, 0.0, 0.0], [0.0, 0.0, 32.778]], "elements": ["Sc", "O", "O", "O", "Sc", "Sc", "O", "O", "O", "Sc", "O", "Sc", "O", "O", "Sc", "Sc", "O", "O", "Sc", "O", "Sc", "O", "O", "O", "Sc", "Sc", "O", "O", "O", "Sc", "O", "Sc", "O", "O", "Sc", "Sc", "O", "O", "Sc", "O", "Sc", "O", "O", "O", "Sc", "Sc", "O", "O", "O", "Sc", "O", "Sc", "O", "O", "Sc", "Sc", "O", "O", "Sc", "O", "Sc", "O", "O", "O", "Sc", "Sc", "O", "O", "O", "Sc", "O", "Sc", "O", "O", "Sc", "Sc", "O", "O", "Sc", "O", "Ta", "Ta", "Ta", "Ta", "Ta", "Ta", "Ta", "Ta", "Ta", "Ta", "Ta", "Ta", "Ta", "Ta", "Ta", "Ta", "Ta", "Ta", "Ta", "Ta", "Ta", "Ta", "Ta", "Ta", "Ta", "Ta", "Ta", "Ta", "Ta", "Ta", "Ta", "Ta", "Ta", "Ta", "Ta", "Ta"], "positions_angstrom": [[-7.443, 5.086, 5.617], [-3.142, 1.201, 5.5], [-3.72, 6.732, 5.508], [-8.065, 7.026, 5.58], [-4.467, 2.662, 5.794], [-10.151, 6.725, 5.796], [-7.642, 0.672, 5.874], [-9.337, 4.728, 5.83], [-6.386, 3.327, 5.669], [-1.221, 0.722, 5.96], [-3.653, 3.979, 7.0], [-6.903, 7.855, 7.01], [-6.36, 5.746, 7.156], [-9.188, 2.316, 7.304], [-4.261, 5.977, 7.326], [-7.137, 2.012, 7.245], [-5.024, 1.665, 7.42], [-2.196, 6.198, 7.683], [-1.625, 4.112, 7.621], [-4.843, 7.965, 7.674], [-4.477, 3.147, 8.888], [-7.681, 0.73, 8.933], [-7.677, 7.304, 8.915], [-6.605, 3.238, 8.996], [-6.884, 5.288, 9.134], [-1.202, 1.279, 9.107], [-8.908, 4.862, 9.195], [-4.722, 5.174, 9.267], [-2.437, 3.002, 9.269], [-9.705, 6.878, 9.362], [-2.162, 0.096, 10.507], [-6.889, 1.864, 10.559], [-4.737, 2.042, 10.587], [-2.42, 5.863, 10.77], [-7.082, 8.01, 10.808], [-1.422, 4.009, 10.836], [-8.91, 2.149, 10.91], [-6.601, 5.97, 11.083], [-4.452, 6.153, 11.085], [-9.168, 7.912, 11.157], [-1.618, 1.144, 12.286], [-8.907, 5.001, 12.446], [-6.608, 2.837, 12.437], [-2.431, 3.14, 12.482], [-10.116, 6.734, 12.549], [-4.456, 2.719, 12.558], [-4.738, 4.778, 12.696], [-3.654, 0.726, 12.746], [-3.653, 7.285, 12.762], [-6.877, 4.888, 12.833], [-9.292, 8.006, 14.014], [-9.726, 3.865, 14.022], [-0.674, 1.789, 14.032], [-6.328, 6.316, 14.308], [-7.088, 2.011, 14.268], [-4.24, 5.996, 14.304], [-2.148, 5.689, 14.419], [-5.012, 2.246, 14.592], [-4.454, 0.139, 14.529], [-7.698, 3.998, 14.748], [-10.084, 7.149, 15.793], [-4.84, 4.766, 15.967], [-2.098, 3.266, 15.806], [-3.732, 7.231, 15.977], [-1.297, 1.241, 15.942], [-6.86, 5.262, 16.139], [-3.318, 0.875, 16.172], [-7.627, 1.157, 16.14], [-8.052, 7.006, 16.251], [-4.09, 2.906, 16.321], [-7.85, 4.015, 17.756], [-3.966, 5.928, 17.557], [-10.183, 6.136, 17.679], [-5.299, 2.093, 17.808], [-1.375, 4.046, 17.578], [-7.114, 8.04, 17.74], [-6.018, 6.194, 17.902], [-1.221, 1.906, 17.92], [-7.407, 2.069, 17.876], [-3.376, 4.035, 18.17], [-8.861, 13.69, 19.904], [-7.95, 10.712, 19.865], [-5.78, 12.485, 20.183], [-7.02, 8.196, 20.563], [-4.524, 9.826, 19.863], [-11.003, 11.912, 20.191], [-3.802, 7.208, 20.47], [-10.147, 9.075, 20.518], [-12.389, 14.472, 19.677], [-10.481, 13.956, 22.469], [-9.49, 11.321, 22.512], [-7.327, 13.083, 22.534], [-8.564, 8.664, 22.664], [-6.331, 10.446, 22.475], [-4.138, 12.19, 22.531], [-5.401, 7.729, 22.63], [-3.242, 9.563, 22.615], [-2.236, 6.808, 22.592], [-8.877, 13.539, 24.948], [-7.933, 10.868, 24.948], [-5.729, 12.648, 24.948], [-6.988, 8.197, 24.948], [-4.785, 9.978, 24.948], [-11.08, 11.758, 24.948], [-3.841, 7.307, 24.948], [-10.136, 9.087, 24.948], [-12.024, 14.429, 24.948], [-10.451, 13.984, 27.278], [-9.506, 11.313, 27.278], [-7.303, 13.094, 27.278], [-8.562, 8.642, 27.278], [-6.359, 10.423, 27.278], [-4.156, 12.203, 27.278], [-5.415, 7.752, 27.278], [-3.211, 9.532, 27.278], [-2.267, 6.862, 27.278]]}, "structure_relaxed_by_DFT": {"cell_angstrom": [[-2.833, 8.012, 0.0], [-8.498, 0.0, 0.0], [0.0, 0.0, 32.778]], "elements": ["Sc", "O", "O", "O", "Sc", "Sc", "O", "O", "O", "Sc", "O", "Sc", "O", "O", "Sc", "Sc", "O", "O", "Sc", "O", "Sc", "O", "O", "O", "Sc", "Sc", "O", "O", "O", "Sc", "O", "Sc", "O", "O", "Sc", "Sc", "O", "O", "Sc", "O", "Sc", "O", "O", "O", "Sc", "Sc", "O", "O", "O", "Sc", "O", "Sc", "O", "O", "Sc", "Sc", "O", "O", "Sc", "O", "Sc", "O", "O", "O", "Sc", "Sc", "O", "O", "O", "Sc", "O", "Sc", "O", "O", "Sc", "Sc", "O", "O", "Sc", "O", "Ta", "Ta", "Ta", "Ta", "Ta", "Ta", "Ta", "Ta", "Ta", "Ta", "Ta", "Ta", "Ta", "Ta", "Ta", "Ta", "Ta", "Ta", "Ta", "Ta", "Ta", "Ta", "Ta", "Ta", "Ta", "Ta", "Ta", "Ta", "Ta", "Ta", "Ta", "Ta", "Ta", "Ta", "Ta", "Ta"], "positions_angstrom": [[-7.443, 5.086, 5.617], [-3.142, 1.201, 5.5], [-3.72, 6.732, 5.508], [-8.065, 7.026, 5.58], [-4.467, 2.662, 5.794], [-10.151, 6.725, 5.796], [-7.642, 0.672, 5.874], [-9.337, 4.728, 5.83], [-6.386, 3.327, 5.669], [-1.221, 0.722, 5.96], [-3.653, 3.979, 7.0], [-6.903, 7.855, 7.01], [-6.36, 5.746, 7.156], [-9.188, 2.316, 7.304], [-4.261, 5.977, 7.326], [-7.137, 2.012, 7.245], [-5.024, 1.665, 7.42], [-2.196, 6.198, 7.683], [-1.625, 4.112, 7.621], [-4.843, 7.965, 7.674], [-4.477, 3.147, 8.888], [-7.681, 0.73, 8.933], [-7.677, 7.304, 8.915], [-6.605, 3.238, 8.996], [-6.884, 5.288, 9.134], [-1.202, 1.279, 9.107], [-8.908, 4.862, 9.195], [-4.722, 5.174, 9.267], [-2.437, 3.002, 9.269], [-9.705, 6.878, 9.362], [-2.162, 0.096, 10.507], [-6.889, 1.864, 10.559], [-4.737, 2.042, 10.587], [-2.42, 5.863, 10.77], [-7.082, 8.01, 10.808], [-1.422, 4.009, 10.836], [-8.91, 2.149, 10.91], [-6.601, 5.97, 11.083], [-4.452, 6.153, 11.085], [-9.168, 7.912, 11.157], [-1.63, 1.142, 12.302], [-8.908, 5.002, 12.412], [-6.609, 2.821, 12.408], [-2.435, 3.141, 12.466], [-10.123, 6.724, 12.566], [-4.463, 2.714, 12.574], [-4.734, 4.772, 12.676], [-3.657, 0.717, 12.727], [-3.657, 7.282, 12.747], [-6.878, 4.873, 12.841], [-9.308, 8.001, 13.99], [-9.715, 3.859, 14.024], [-0.687, 1.776, 14.025], [-6.327, 6.322, 14.274], [-7.098, 2.001, 14.268], [-4.249, 5.993, 14.318], [-2.155, 5.679, 14.397], [-5.019, 2.235, 14.565], [-4.464, 0.128, 14.534], [-7.688, 3.995, 14.655], [-10.106, 7.146, 15.803], [-4.835, 4.746, 15.937], [-2.086, 3.274, 15.8], [-3.749, 7.222, 15.965], [-1.291, 1.238, 15.976], [-6.876, 5.264, 16.129], [-3.311, 0.864, 16.133], [-7.626, 1.153, 16.122], [-8.079, 7.004, 16.215], [-4.087, 2.888, 16.314], [-7.866, 4.007, 17.481], [-3.995, 5.892, 17.565], [-10.226, 6.096, 17.652], [-5.303, 2.074, 17.749], [-1.381, 4.022, 17.581], [-7.133, 8.03, 17.736], [-6.037, 6.188, 17.857], [-1.193, 1.928, 17.926], [-7.387, 2.105, 17.861], [-3.424, 3.956, 18.184], [-8.889, 13.731, 19.888], [-7.901, 10.85, 19.798], [-5.754, 12.52, 20.208], [-7.112, 8.242, 20.541], [-4.48, 9.861, 19.897], [-10.956, 11.924, 20.264], [-3.796, 7.228, 20.418], [-10.094, 9.072, 20.482], [-12.418, 14.44, 19.651], [-10.465, 13.997, 22.454], [-9.461, 11.373, 22.515], [-7.293, 13.113, 22.524], [-8.552, 8.71, 22.655], [-6.29, 10.478, 22.421], [-4.111, 12.216, 22.536], [-5.374, 7.755, 22.593], [-3.208, 9.582, 22.591], [-2.229, 6.834, 22.576], [-8.852, 13.564, 24.874], [-7.907, 10.894, 24.874], [-5.704, 12.674, 24.874], [-6.963, 8.223, 24.874], [-4.76, 10.003, 24.874], [-11.055, 11.784, 24.874], [-3.815, 7.333, 24.874], [-10.11, 9.113, 24.874], [-11.999, 14.455, 24.874], [-10.425, 14.01, 27.204], [-9.481, 11.339, 27.204], [-7.278, 13.119, 27.204], [-8.537, 8.668, 27.204], [-6.333, 10.448, 27.204], [-4.13, 12.229, 27.204], [-5.389, 7.778, 27.204], [-3.186, 9.558, 27.204], [-2.242, 6.888, 27.204]]}, "run_times": ["search of a film's placings with PET-MAD (116 atoms): 101 s on 16 vCPUs (AMD EPYC).", "r²SCAN+rVV10 relaxation of a slab, 5 runs (36 to 116 atoms): 46 to 1,028 s each on 16 vCPUs (AMD EPYC, Intel Xeon).", "r²SCAN+rVV10 levels of a slab (116 atoms): 71 s on 16 vCPUs (AMD EPYC)."]}